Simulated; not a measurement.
{"film": "amorphous In–Zn oxide (In:Zn = 1:1)", "defect": "two H in an oxygen vacancy", "method": "Plane-wave PAW DFT in our DFT code, at the one k-point (¼, ¼, ¼) and at the film's own fixed lattice. r²SCAN found the structures, with the middle of a smooth cutoff at 330 eV in the searches and then at 540 eV. HSE06, DD-PBE0 and HISS are single points at those structures, at 510 eV. DD-PBE0 has 1/ε∞ = 0.248 of exact exchange, by the film's calculated ε∞, and HISS is a double range-separated hybrid. An even number of electrons was relaxed without spin, and then tested for a lower magnetic state in r²SCAN, but in the hybrids only at saddles with a narrow gap. \"HSE06, relaxed\" is no single point, but has each structure converged again in HSE06. At each charge DFT relaxed starting structures about the site, and for a full shell that stayed there a learned potential proposed more. The lowest form at the site was taken, which needn't be the lowest in the cell. Where hops were searched, it then settled, step by step, into any lower minimum that it reaches with its electrons kept, either over less than 0.2 eV or, if that minimum is no hop away, by a way no higher than its lowest hop. Values are for the settled form unless they say otherwise. At charge 0 only forms with both H on metals were searched, and others may lie lower. At +2, which was searched less widely, the pair is H₂, or one H on metal with a hydroxyl near it. A formation energy has the Fermi level at the conduction edge, counts O from ½O₂ and H from ½H₂ at rest, and has Kumagai and Oba's correction for a charge's images. A level (q/q′) is the Fermi level at which those charges tie. Levels are counted from the same method's conduction edge in the perfect cell, with its atoms at rest, so a negative one is in the gap and a positive one in the band. A hop moves an O or H by over 1.5 Å to another site, or changes what an H is bonded to. It keeps any trapped electrons at every minimum and saddle on its way, and in r²SCAN has a barrier back of at least 0.15 eV. Its barrier is r²SCAN's highest saddle over the start, with no zero-point energy or correction for images. Where it has several, those within 0.1 eV of that one were tested too, and some lower ones, as where its prefactor is large. Its rate adds the waiting time over any of them that lengthens the wait by a quarter or more in some method. An untested one may still be the slowest. A rate is along that one way, and counts no time in any minimum but the start. A hop's end may fall further. A single hop may be undone, so these aren't the activation energies of diffusion. Rates are from harmonic transition-state theory with quantum modes and no thermal expansion, times Skodje and Truhlar's tunnelling factor for a parabolic barrier. A prefactor is one saddle's rate divided by exp(−barrier/kT), so it includes the zero-point energy, which the barrier leaves out. Every method's rate has r²SCAN's prefactor, in which any other mode within 15 cm⁻¹ of zero counts as 15. A site that has no such form, as one that traps nothing, has no value. A hop is a site's lowest of its sort in r²SCAN, even where the defect would sooner ionise. A site has no value where none of that sort was converged, and may have none where its search suggests a lower one, so those that have one needn't be typical. Nor has it one in a method in which the hop is shallow, with a filled level at its start or a counted saddle over the conduction edge or within 0.3 eV of it. Two sites of a cell that give the same values, as where they lead to one form, count once. Each quantity is over the sites that have it in all the methods shown, and a method that lacks over a fifth of its sites isn't shown. Sites are grouped by the metals about the vacant site, the hydroxyl's O or the hydride, and for a level about the O that was taken out.", "film's_making": "The film is modelled by 7 cubic, periodic and stoichiometric cells of 162 atoms, with no surface and no hydrogen of their own. A learned potential cooled each from a melt, at 10 K/ps from 1,900 to 700 K, at no pressure. 5 more of this film's cells were dropped for beginning to crystallise. r²SCAN relaxed the cells to zero pressure, though a cube keeps a shear stress of about 1 GPa, and aged them: it put a vacancy (neutral, and +2) or a proton at each O, or a hydride beside each metal atom, relaxed, undid that and relaxed again, and kept any form that was over 0.04 eV lower with no O–O or metal–metal bond. A wider search can still find lower ones. A sputtered or ALD film isn't made so, and its structure may differ.", "known_errors": {"levels": "At 34 sites r²SCAN's search was repeated with twice the effort and another seed. Of their 60 forms, 49 kept their energy within 0.05 eV. Seven came out lower, by up to 0.4 eV (about 30% of r²SCAN's gap), and four higher, by up to 0.75. Forms in five compositions were relaxed again in cells eight times as large, in r²SCAN at the lower cutoff and with no new search. Some bare vacancies then gave their electrons to the band, and fell by 0.4 to 1.5 eV (30% of r²SCAN's gap or more), so the small cell can hold forms that a film wouldn't. They were all three neutral ones whose filled level lay within 0.3 eV of the conduction edge, three of 13 from there to 0.7, and seven of nine at +1 within 0.6, but none of 13 deeper forms. With electrons kept at the defect, 39 levels moved by 0.05 eV (root mean square; 4% of that gap), and 81 formation energies by 0.06, but 20 others, in which more than five atoms move over 0.5 Å, by 0.18 (15%). At the same structures, 16 r²SCAN levels differed in VASP by 0.04 eV, and 40 formation energies by 0.07 (root mean squares; 3 and 5% of the gap). From each method's conduction edge, 29 levels lay on average 0.57 eV higher in r²SCAN than in the RPA with G₀W₀'s edge, and 0.40 higher in HSE06 (19 and 14% of G₀W₀'s gap). DD-PBE0's and HISS's differed from the RPA's by 2 and 5% of it (root mean squares), though their gaps are 17% wider.", "hops": "At 34 sites r²SCAN's search was repeated with twice the effort and another seed. Of their 50 lowest barriers, 37 stayed within 0.05 eV. The rest moved by a median of 24%, and three several-fold, mostly as the defect began in another form. At the full cutoff and with opposite finite differences, 12 hops' r²SCAN prefactors moved by 0.08 of a decade (root mean square; 20%), but the harmonic approximation itself wasn't tested. Converged again in cells eight times as large, in r²SCAN at the lower cutoff, 61 barriers moved by 0.10 eV (root mean square; 12% of their mean), and most where the defect rearranges the film widely. Nine more had saddles whose filled level lay over r²SCAN's conduction edge or within 0.3 eV of it, and at least four of those ionised. Even with their electrons kept at the defect, the nine fell by 25% on average (17% in HSE06 at those structures), and two by over 75%. At the same structures, 31 r²SCAN barriers differed in VASP by 0.05 eV (root mean square; 6%). Against the RPA at the same structures, 36 barriers of defects with H were on average 12% lower in r²SCAN, and 7 to 8% in HSE06 and DD-PBE0, while HISS's scattered by 12%. For 24 of bare vacancies, the root mean square difference was 5% in HSE06 and DD-PBE0, 10% in r²SCAN and 14% in HISS."}, "lab_check": {"levels": "We found no measured thermodynamic level or formation energy of this defect in an amorphous film, so those and their trends with composition are unchecked. HSE06's gap of amorphous InGaZnO₄ is 21% under measured ones, and DD-PBE0's and HISS's are 8 to 9% over.", "hops": "We found no measured barrier or rate that is known to be this defect's, so these values are unchecked. Models of films' anneals and transistors' drift that were built on like calculations have missed their tests against measurements."}, "density_g/cm³": 6.32, "sites": "7 in 7 cells, each chosen at random, apart from its cell's others", "mean_gap_eV": {"r²SCAN": 0.9, "HSE06": 1.97, "DD-PBE0": 2.64, "HISS": 2.86, "HSE06, relaxed": 2.04}, "sites_that_trap_no_further_electrons_in_r²SCAN,_which_alone_searched_them": 0, "other_sites_by_their_stable_charge_at_the_conduction_edge,_before_any_hop": {"r²SCAN": {"+2": 7}, "HSE06": {"+2": 7}, "DD-PBE0": {"+2": 7}, "HISS": {"+2": 7}, "HSE06, relaxed": {"+2": 5}}, "the level (+2/0) from the conduction edge, in eV": {"sites": 7, "mean": {"r²SCAN": 1.21, "HSE06": 1.07, "DD-PBE0": 0.77, "HISS": 0.73}, "standard_deviation": {"r²SCAN": 0.28, "HSE06": 0.26, "DD-PBE0": 0.26, "HISS": 0.25}, "least": {"r²SCAN": 0.91, "HSE06": 0.8, "DD-PBE0": 0.5, "HISS": 0.46}, "most": {"r²SCAN": 1.59, "HSE06": 1.39, "DD-PBE0": 1.1, "HISS": 1.03}}, "the level (+2/0) from the conduction edge once each charge has made the most downhill of its lowest few hops, if any, in eV": {"sites": 7, "mean": {"r²SCAN": 1.03, "HSE06": 0.89, "DD-PBE0": 0.6, "HISS": 0.57}, "standard_deviation": {"r²SCAN": 0.3, "HSE06": 0.34, "DD-PBE0": 0.34, "HISS": 0.38}, "least": {"r²SCAN": 0.46, "HSE06": 0.24, "DD-PBE0": -0.05, "HISS": -0.12}, "most": {"r²SCAN": 1.38, "HSE06": 1.36, "DD-PBE0": 1.06, "HISS": 1.14}}, "the formation energy at charge +2, in eV": {"sites": 6, "mean": {"r²SCAN": 1.6, "HSE06": 1.74, "DD-PBE0": 2.33, "HISS": 2.7, "HSE06, relaxed": 1.79}, "standard_deviation": {"r²SCAN": 0.3, "HSE06": 0.21, "DD-PBE0": 0.22, "HISS": 0.12, "HSE06, relaxed": 0.23}, "least": {"r²SCAN": 1.25, "HSE06": 1.49, "DD-PBE0": 2.08, "HISS": 2.57, "HSE06, relaxed": 1.52}, "most": {"r²SCAN": 1.89, "HSE06": 1.97, "DD-PBE0": 2.56, "HISS": 2.84, "HSE06, relaxed": 2.03}}, "the formation energy at charge 0, in eV": {"sites": 6, "mean": {"r²SCAN": 4.07, "HSE06": 3.91, "DD-PBE0": 3.91, "HISS": 4.17, "HSE06, relaxed": 3.91}, "standard_deviation": {"r²SCAN": 0.52, "HSE06": 0.48, "DD-PBE0": 0.48, "HISS": 0.45, "HSE06, relaxed": 0.47}, "least": {"r²SCAN": 3.2, "HSE06": 3.19, "DD-PBE0": 3.18, "HISS": 3.59, "HSE06, relaxed": 3.18}, "most": {"r²SCAN": 4.45, "HSE06": 4.28, "DD-PBE0": 4.28, "HISS": 4.58, "HSE06, relaxed": 4.27}}, "the energy of filling the same site's vacancy from H₂, from charge 0 to 0, for each H and with electrons at the conduction edge, in eV": {"sites": 4, "mean": {"r²SCAN": 0.29, "HSE06": 0.32, "DD-PBE0": 0.31, "HISS": 0.17}, "standard_deviation": {"r²SCAN": 0.21, "HSE06": 0.17, "DD-PBE0": 0.16, "HISS": 0.14}, "least": {"r²SCAN": 0.11, "HSE06": 0.17, "DD-PBE0": 0.16, "HISS": 0.0}, "most": {"r²SCAN": 0.49, "HSE06": 0.49, "DD-PBE0": 0.47, "HISS": 0.29}}, "the energy of filling the same site's vacancy from H₂, from charge +2 to 0, for each H and with electrons at the conduction edge, in eV": {"sites": 6, "mean": {"r²SCAN": 0.76, "HSE06": 0.61, "DD-PBE0": 0.31, "HISS": 0.17}, "standard_deviation": {"r²SCAN": 0.26, "HSE06": 0.26, "DD-PBE0": 0.26, "HISS": 0.27}, "least": {"r²SCAN": 0.36, "HSE06": 0.22, "DD-PBE0": -0.09, "HISS": -0.19}, "most": {"r²SCAN": 1.09, "HSE06": 0.93, "DD-PBE0": 0.63, "HISS": 0.5}}, "the barrier of the lowest hop found at charge 0 (H moves among the metals), in eV": {"sites": 6, "mean": {"r²SCAN": 0.65, "HSE06": 0.66, "DD-PBE0": 0.66, "HISS": 0.72}, "standard_deviation": {"r²SCAN": 0.24, "HSE06": 0.16, "DD-PBE0": 0.17, "HISS": 0.22}, "least": {"r²SCAN": 0.35, "HSE06": 0.46, "DD-PBE0": 0.45, "HISS": 0.48}, "most": {"r²SCAN": 0.89, "HSE06": 0.9, "DD-PBE0": 0.9, "HISS": 1.05}}, "log10 of the rate per second of the lowest hop found at charge 0 (H moves among the metals), at 100 °C": {"sites": 6, "mean": {"r²SCAN": 4.7, "HSE06": 4.6, "DD-PBE0": 4.6, "HISS": 3.9}, "standard_deviation": {"r²SCAN": 3.4, "HSE06": 2.1, "DD-PBE0": 2.2, "HISS": 2.4}}, "log10 of the rate per second of the lowest hop found at charge 0 (H moves among the metals), at 250 °C": {"sites": 6, "mean": {"r²SCAN": 7.1, "HSE06": 7.1, "DD-PBE0": 7.1, "HISS": 6.6}, "standard_deviation": {"r²SCAN": 2.4, "HSE06": 1.5, "DD-PBE0": 1.5, "HISS": 1.6}}, "log10 of the rate per second of the lowest hop found at charge 0 (H moves among the metals), at 400 °C": {"sites": 6, "mean": {"r²SCAN": 8.4, "HSE06": 8.4, "DD-PBE0": 8.4, "HISS": 8.1}, "standard_deviation": {"r²SCAN": 1.8, "HSE06": 1.1, "DD-PBE0": 1.2, "HISS": 1.1}}, "the barrier of the lowest hop found at charge 0 (from two H on metals to H₂), in eV": {"sites": 4, "mean": {"HSE06": 1.24, "DD-PBE0": 1.26, "HISS": 1.37, "HSE06, relaxed": 1.24}, "standard_deviation": {"HSE06": 0.11, "DD-PBE0": 0.11, "HISS": 0.13, "HSE06, relaxed": 0.1}, "least": {"HSE06": 1.08, "DD-PBE0": 1.1, "HISS": 1.2, "HSE06, relaxed": 1.1}, "most": {"HSE06": 1.33, "DD-PBE0": 1.35, "HISS": 1.51, "HSE06, relaxed": 1.32}, "note": "In r²SCAN the hop is shallow at 4 of them, where a larger cell would probably lower its barrier."}, "log10 of the rate per second of the lowest hop found at charge 0 (from two H on metals to H₂), at 100 °C": {"sites": 4, "mean": {"HSE06": -3.4, "DD-PBE0": -3.7, "HISS": -5.1, "HSE06, relaxed": -3.4}, "standard_deviation": {"HSE06": 1.8, "DD-PBE0": 1.8, "HISS": 1.4, "HSE06, relaxed": 1.6}}, "log10 of the rate per second of the lowest hop found at charge 0 (from two H on metals to H₂), at 250 °C": {"sites": 4, "mean": {"HSE06": 1.2, "DD-PBE0": 1.1, "HISS": 0.0, "HSE06, relaxed": 1.2}, "standard_deviation": {"HSE06": 1.4, "DD-PBE0": 1.4, "HISS": 1.0, "HSE06, relaxed": 1.3}}, "log10 of the rate per second of the lowest hop found at charge 0 (from two H on metals to H₂), at 400 °C": {"sites": 4, "mean": {"HSE06": 3.8, "DD-PBE0": 3.7, "HISS": 2.9, "HSE06, relaxed": 3.8}, "standard_deviation": {"HSE06": 1.2, "DD-PBE0": 1.2, "HISS": 0.8, "HSE06, relaxed": 1.2}}, "the barrier of the lowest hop found at charge 0 (from two H on metals to one H on metal and a hydroxyl), in eV": {"sites": 4, "mean": {"HSE06": 1.04, "DD-PBE0": 1.06, "HISS": 1.21, "HSE06, relaxed": 1.04}, "standard_deviation": {"HSE06": 0.63, "DD-PBE0": 0.64, "HISS": 0.72, "HSE06, relaxed": 0.62}, "least": {"HSE06": 0.25, "DD-PBE0": 0.26, "HISS": 0.27, "HSE06, relaxed": 0.27}, "most": {"HSE06": 1.71, "DD-PBE0": 1.72, "HISS": 1.88, "HSE06, relaxed": 1.7}, "note": "In r²SCAN the hop is shallow at 3 of them, where a larger cell would probably lower its barrier."}, "log10 of the rate per second of the lowest hop found at charge 0 (from two H on metals to one H on metal and a hydroxyl), at 100 °C": {"sites": 4, "mean": {"HSE06": -0.3, "DD-PBE0": -0.5, "HISS": -2.6, "HSE06, relaxed": -0.3}, "standard_deviation": {"HSE06": 8.5, "DD-PBE0": 8.6, "HISS": 9.6, "HSE06, relaxed": 8.4}}, "log10 of the rate per second of the lowest hop found at charge 0 (from two H on metals to one H on metal and a hydroxyl), at 250 °C": {"sites": 4, "mean": {"HSE06": 3.4, "DD-PBE0": 3.3, "HISS": 1.8, "HSE06, relaxed": 3.4}, "standard_deviation": {"HSE06": 6.1, "DD-PBE0": 6.1, "HISS": 6.9, "HSE06, relaxed": 6.0}}, "log10 of the rate per second of the lowest hop found at charge 0 (from two H on metals to one H on metal and a hydroxyl), at 400 °C": {"sites": 4, "mean": {"HSE06": 5.6, "DD-PBE0": 5.4, "HISS": 4.3, "HSE06, relaxed": 5.6}, "standard_deviation": {"HSE06": 4.7, "DD-PBE0": 4.8, "HISS": 5.4, "HSE06, relaxed": 4.7}}}